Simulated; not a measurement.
{"material": "amorphous Si₇₇Zn₂₃ oxide", "family": "silicate glasses and oxynitrides", "design": {"base": "Si", "second": "Zn", "second_percent": 23, "third": null, "third_percent": 0, "fourth": null, "fourth_percent": 0, "nitrogen": 0}, "nominal_atomic_percent": {"O": 63.9, "Si": 27.8, "Zn": 8.3}, "method": "The learned potential PET-MAD-S 1.6 cooled 6 melts of about 101 atoms (starting temperature 3800 to 4300 K) at 83 to 96 K/ps, with its pressure corrected to DFT's, to 45% of their starting temperature, and then to 300 K in a few ps. r²SCAN+rVV10 then relaxed each glass's atoms and volume at 0 K. Springs kept the hot anions from pairing. So fast a quench leaves more disorder than a real glass has, and the composition may really crystallise or unmix. VASP then calculated the cells in r²SCAN+rVV10 at one k-point, without spin. A learned potential proposes how the ions follow a strain or a field, and directions in which it slides are pinned. That can leave one cell's modulus a fifth too high. The moduli are Voigt's averages, an upper bound. Neighbours are counted within 1.32 times the cation's usual distance to its three nearest anions, and their means are over the cations. The mean bond length averages each kind of bond's median. The formation energy is from the elements' crystals and molecules, with no correction. The electrons' responses are plain r²SCAN's. The spectrum is of independent electrons on a finer mesh, with the empty bands raised by HSE06's shift. Tauc's line is fitted where α is 30,000 to 200,000 per cm, and no gap is given where it ends well below the cells' lowest transitions. The index is at 633 nm, from ε∞ in a finite field, with that spectrum's dispersion.", "check_against_measurements": {"summary": "Against measurements on dense films and bulk glasses of oxides and oxynitrides, this method's mean error, and its root-mean-square error in a change, were: density 1% low and 5% (45 cases); Young's modulus 18% low and 21% (29 cases); index 1% high and 3% (34 cases); dielectric constant κ 3% low and 37% (76 cases); Tauc gap 13% low and 23% (31 cases, and 1 with no value). Over amorphous materials of all sorts, they were 1% high and 2% for 50 bond lengths, and 1% high and 13% for 53 coordination numbers. No formation energy or thermal conductivity was compared.", "properties": {"density": {"bar": "met", "least_change_taken_as_resolved": "12%"}, "Young's modulus": {"bar": "missed, with an error in a change of 21% (23% among films), against a bar of 11% and 64% for predicting no change", "least_change_taken_as_resolved": "26%"}, "refractive index": {"bar": "missed, with an error in a change of 4.1% among films, against a bar of 3.5% and 19% for predicting no change", "least_change_taken_as_resolved": "7%"}, "dielectric constant κ": {"bar": "missed, with an error in a change of 37% (45% among films), against a bar of 15% and 90% for predicting no change", "least_change_taken_as_resolved": "45%"}, "Tauc gap": {"bar": "missed, with an error in a change of 23%, against a bar of 9% and 39% for predicting no change", "least_change_taken_as_resolved": "26%"}, "mean bond length": {"bar": "missed, with an error in a change of 2.7% among films, against a bar of 2% and 22% for predicting no change", "least_change_taken_as_resolved": "4%"}, "mean coordination number": {"bar": "missed, with an error in a change of 13% (15% among films), against a bar of 10% and 69% for predicting no change", "least_change_taken_as_resolved": "17%"}}}, "density_g_per_cm3": {"mean": 2.653, "standard_error": 0.035, "cells": 6}, "youngs_modulus_gpa": {"mean": 60.755, "standard_error": 2.446, "cells": 6}, "refractive_index": {"mean": 1.53, "standard_error": 0.007, "cells": 4}, "static_dielectric_constant": {"mean": 5.115, "standard_error": 0.123, "cells": 4}, "tauc_gap_ev": {"mean": 5.1, "standard_error": 0.07, "cells": 4}, "mean_coordination": {"mean": 3.954, "standard_error": 0.023, "cells": 6}, "mean_bond_length_angstrom": {"mean": 1.697, "standard_error": 0.003, "cells": 6}, "formation_energy_ev_per_atom": {"mean": -2.709, "standard_error": 0.007, "cells": 6}, "neighbours": {"O": {"Si": {"number": 1.746, "median_distance_angstrom": 1.621}, "Zn": {"number": 0.487, "median_distance_angstrom": 1.973}}, "Si": {"O": {"number": 4.012, "median_distance_angstrom": 1.621}}, "Zn": {"O": {"number": 3.76, "median_distance_angstrom": 1.973}}}, "spectrum": {"note": "Near and below the gap it includes the defect states that so fast a quench leaves.", "photon_energy_ev": [4.1, 4.6, 5.1, 5.6, 6.1, 6.6, 7.1, 7.6, 8.1], "epsilon_2": [0.0, 0.001, 0.008, 0.024, 0.106, 0.18, 0.271, 0.39, 0.495]}, "notes_on_the_results": {"remarks": ["HSE06's highest filled and lowest empty levels at Γ, which may be a defect's, lie 4.66, 4.87, 4.75, 5.37 eV apart in the cells. It puts the six levels on each side of the gap 1.30 eV further apart, on average, than r²SCAN does.", "Tauc's line is fitted to the cells' mean r²SCAN spectrum of independent electrons, raised by that much, where α is 30,000 to 200,000 cm⁻¹. α first reaches 10,000 cm⁻¹ at 5.85 eV and 100,000 cm⁻¹ at 7.85 eV.", "The cells' own indices are 1.541, 1.522, 1.514, 1.545, and those cells' mean density is 2.696 g/cm³."]}, "run_times": ["melt and quench on the learned potential PET-MAD-S 1.6 (with VASP's single points, to correct its pressure), 6 runs (100 to 102 atoms): 5,535 to 7,750 s each on 4 vCPUs (AMD EPYC).", "r²SCAN+rVV10 relaxation in VASP, 6 runs (100 to 102 atoms): 490 to 3,012 s each on 16 vCPUs (AMD EPYC).", "r²SCAN response to a field in VASP, 4 runs (100 to 102 atoms): 1,137 to 1,739 s each on 16 vCPUs (AMD EPYC).", "r²SCAN response to a field in VASP (again, by damped steps, as the Born charges had missed their sum rule), 3 runs (100 to 102 atoms): 1,058 to 3,068 s each on 16 vCPUs (AMD EPYC, Intel Xeon).", "r²SCAN+rVV10 force constants in VASP, 4 runs (100 to 102 atoms): 1,369 to 2,055 s each on 16 vCPUs (AMD EPYC, Intel Xeon).", "r²SCAN+rVV10 elastic constants in VASP, 6 runs (100 to 102 atoms): 1,628 to 2,989 s each on 16 vCPUs (AMD EPYC).", "HSE06 levels in VASP, 4 runs (100 to 102 atoms): 211 to 262 s each on 16 vCPUs (AMD EPYC, Intel Xeon).", "r²SCAN optical spectrum in VASP, 4 runs (100 to 102 atoms): 420 to 949 s each on 16 vCPUs (AMD EPYC, Intel Xeon)."]}